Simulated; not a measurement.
{"title": "HCl adding across the Si–N back bond (to *NH) of (*N)₂(*NH)Si(NH₂), on amorphous Si₃N₄ with 4.3 NH₂ and 4.3 NH per nm², at site 2", "sort": "addition across a back bond", "process": "chemical etching, by neutral molecules or atoms in a vacuum, with no ions, light or solvent", "equation": "(*N)₂(*NH)Si(NH₂) + HCl(g) → (*N)₂SiCl(NH₂)···*NH₂", "notation": "A star marks an atom that is bound to the rest of the solid, a dot a dangling bond, and (g) one molecule or atom in the gas.", "surface": "amorphous Si₃N₄ with 4.3 NH₂ and 4.3 NH per nm². The values are those of this slab's site 2 alone, and a glass's other sites can differ widely, even with the same formula.", "molecules": ["HCl, hydrogen chloride"], "series": [{"series": "A molecule breaks one of a surface atom's bonds (the proton's relay: none; the surface: amorphous Si₃N₄ with 4.3 NH₂ and 4.3 NH per nm²; the site: 2; the bond: to *NH (a back bond); the atom's end groups: (NH₂); the atom's bonds to the solid: 3)", "what_changes": "the etchant", "here": "HCl"}, {"series": "A molecule breaks one of a surface atom's bonds (the etchant: HCl; the proton's relay: none; the surface: amorphous Si₃N₄ with 4.3 NH₂ and 4.3 NH per nm²; the site: 2; the atom's end groups: (NH₂); the atom's bonds to the solid: 3; the kind of bond: one to the solid)", "what_changes": "the bond", "here": "to *NH (a back bond)"}, {"series": "A molecule breaks one of a surface atom's bonds (the etchant: HCl; the proton's relay: none; the surface: amorphous Si₃N₄ with 4.3 NH₂ and 4.3 NH per nm²; the site: 2; the bond: to *NH (a back bond); the atom's bonds to the solid: 3)", "what_changes": "the atom's end groups", "here": "(NH₂)"}, {"series": "A molecule breaks one of a surface atom's bonds (the etchant: HCl; the proton's relay: none; the atom's end groups: (NH₂); the atom's bonds to the solid: 3; the kind of bond: one to the solid)", "what_changes": "the surface and its site, and where an atom has unlike bonds the one that breaks", "here": "amorphous Si₃N₄ with 4.3 NH₂ and 4.3 NH per nm²; site 2; (*N)₂(*NH)Si(NH₂); bond to *NH (a back bond)"}], "method": {"slab": "The slab was cut from a glass that learned NEP potentials quenched from the melt, and that r²SCAN+rVV10 relaxed to zero stress. Its lower part is held, and the cut bonds there are capped with H. The learned PET-MAD-S 1.6 annealed both the glass and the slab's top, and r²SCAN+rVV10 then chose among several forms. For this record DFT relaxed all but the 39 held atoms of the slab's 105 (Si₃₁N₄₆H₂₈), in a periodic cell of 10.73 by 10.87 Å at 87° (1.16 nm²) that is 22.5 Å high. The cell's sides and the held atoms' places were set beforehand, with our DFT code, another plane-wave PAW code.", "dft": "Plane-wave PAW DFT in VASP 6.6.1, with a cutoff of 500 eV, the Γ point alone, Gaussian smearing of 0.01 eV and a dipole correction. Each gas is one molecule in a box, at the same cutoff. The PAW datasets are VASP's Cl_h, H_GW, N_GW_new and Si, whose projectors are applied in real space on slabs. Structures were converged on r²SCAN+rVV10's own forces, to 0.03 eV/Å unless a doubt says otherwise, by our optimiser, in which a learned potential only chooses the next point. Each energy is then a single point from a fresh start, with its total moment held at a whole number. Where a closed shell on a slab had orbitals that polarise easily, or a narrow gap, a start with opposed moments was tried too, and a triplet if that won, if the gap was narrow or, in r²SCAN+rVV10, if one atom had filled and empty levels close together. A molecule with a small gap was tried at other total moments. Other methods began from r²SCAN+rVV10's moments, and on a slab kept an open shell's total. The lowest state is given, and that search can miss a lower one. The values in HSE06-D3(BJ), rev-vdW-DF2 and RPBE are such single points on r²SCAN+rVV10's structures, and not those methods' own minima or saddles. RPBE has no dispersion term, so can put a state that dispersion binds, as it does a large adsorbed molecule, far too high. Short launches in RPBE start each run, seed its spins, and print the charges of r²SCAN+rVV10's orbitals, which they then hold still. Their energies and forces, of which VASP can warn, aren't used. HSE06's exact exchange is on VASP's coarser grid (PRECFOCK = Fast), which by an estimate puts about 1% of such cases off by 0.02 to 0.05 eV, or over 10% of a small value.", "search": "Paths were searched with the potential PET-MAD (PET-MAD-S 1.6, learned from r²SCAN without spin), with D3(BJ) added. From 1 choice of reacting atoms it relaxed 240 poses with the bonds half made, tried to climb from 2 of them to saddles, and drove the bonds from 78 other starts, and found 0 paths. A path, or another reaction altogether, may exist. Beside those counts, a second search from 22 new starts, with another learned potential, offered DFT no further path.", "zero_point_terms": "They are harmonic, from the vibrations of 11 atoms at and around the reacting bonds, with all the others held. DFT's are from central differences of 0.03 Å, which soften the turning of an X–H, so that a free H₂'s or HF's reads up to about 200i cm⁻¹. "}, "known_errors": ["Where 17 saddles from the same search were set against experiments, mostly for small molecules on silicon and metals, r²SCAN+rVV10's energy from the gas was off by 0.38 eV on average (70% of their mean size), and too low in 16. Against seven measured activation energies of eliminations from silanes, halodisilanes and germanes in the gas, r²SCAN+rVV10 with zero-point terms was off by 0.18 eV on average (8%), and missed our mark on the changes between like reactions (0.28 eV off, or about 100% of their mean size). On those molecules ωB97M-V (7%) and CCSD(T) (5%) met our marks. The highest step of one atom's removal didn't predict the measured activation energies of eight whole etches of Si and SiO₂, and missed our mark. Three of those, all by halogens or their atoms, had a stage for which no path to a stable product was found, and the other five were off by 0.8 eV on average (about 80%). These checks, and any counts of repeated searches, are from calculations in our DFT code, another code. The quickest 26 of 28 steps that were searched afresh in both codes had the same sort of outcome, though in one a search found only a part of the path. Their r²SCAN+rVV10 barriers and other energies differed by a mean 0.018 eV (under 2%), and by at most 0.05 eV but for two reaction energies (0.13 and 0.28 eV), whose searches probably found different products. The other 2 weren't compared.", "In a random 44 steps with a whole barrier, a harder search from another seed moved that by a mean 0.04 eV (3%), and lowered no highest saddle by over 0.05 eV, but in two it found only a barrier 0.3 or 0.5 eV (5 or 48%) higher. Of eight with a partial or stray path, it lowered one by 1.05 eV (75% of those barriers' mean). Of 11 with no barrier, it gave a saddle in one. ", "Energies are electronic ones, extrapolated to no smearing, with no zero-point, thermal or entropy terms and no spin–orbit coupling. They hold for this slab and coverage, and the slab's size wasn't varied for this case."], "doubts": ["This is one patch of 1.2 nm² of one glass, whose sites differ from each other and from other patches'. Its top has tetrahedra that share an edge, which may be unusually reactive.", "Some of these results are doubtful; see the notes after them."], "reacting_bonds": {"mechanism_searched": "The reacting Si atom gains Cl, and its N gains H. The learned potential found no product in which those two stay apart, so they may keep a dative bond (···).", "where_the_product's_search_began": "directly", "bonds_to_form": ["Si62–Cl106", "N68–H107"], "bonds_to_break": ["Cl106–H107"], "bonds_free_to_break_or_stay": ["Si62–N68"]}, "outcome": "No path for this step was found, so the barrier is unknown. The search ended thus: “The search with the potential found no path.” The product is the lowest that a separate search with the potential found, relaxed by DFT.", "values": [{"quantity": "barrier", "definition": "No path was found.", "eV": null}, {"quantity": "reaction energy, with further reactions", "definition": "The energy of the surface after the step less that of the reactants apart. It's negative where the step releases energy. It isn't that of the equation as written, since other bonds have changed too (in the surface after the step, Si46–N55 and N48–Si62 parted).", "eV": {"r²SCAN+rVV10": -2.39, "HSE06-D3(BJ)": -2.31, "rev-vdW-DF2": -2.24, "RPBE": -2.0}, "agreement": "The slab's 3 methods with dispersion agree on the sign, and span 0.15 eV, or 6% of r²SCAN+rVV10's value. RPBE, without dispersion, has the same sign as r²SCAN+rVV10.", "zero_point_term_to_add_eV": {"r²SCAN+rVV10": 0.17}}], "states": {"about": "All of these are r²SCAN+rVV10's, unless a key names another method. An atom's number is its place in the cell, and a bonded neighbour is any atom within about 1.3 times the sum of the covalent radii, which at a saddle can be a mere contact. Energies count from the surface before the step, with any arriving gas far away. Stiff vibrations are the harmonic ones above 1300 cm⁻¹, of the atoms around the reacting bonds alone. A slab's gap and edges are those of the whole thin slab at its k-points, surface states and underside included, so they aren't the material's own. Where a molecule has no bound empty level, its LUMO is a state of its box. The dipole is the whole cell's, and is positive where its positive end is on top. Bader's charges are from VASP's smooth valence density, in basins that critic2 found, and in tests lay up to 0.23 e from those of our DFT code (about 6% of Si's, and 10% of H's). ", "in_order": [{"state": "the surface before the step", "is": "a minimum", "lengths_Å": {"Si62–N68": 1.71}, "stiff_vibrations_per_cm": [1531, 3521, 3556, 3645], "bonded_neighbours_Å": {"Si62": "N68 1.71, N94 1.71, N56 1.81, N48 1.85", "N68": "H87 1.01, Si62 1.71, Si46 1.72"}, "bader_charges_e": {"Si62": 3.07, "N68": -1.97}, "gap_eV": {"r²SCAN+rVV10": 3.74, "HSE06-D3(BJ)": 4.34}, "band_edges_from_the_vacuum_eV": {"r²SCAN+rVV10": {"highest_filled": -4.52, "lowest_empty": -0.78}, "HSE06-D3(BJ)": {"highest_filled": -5.17, "lowest_empty": -0.83}}, "dipole_e_Å": 0.48, "angles_deg": {"Si62–N68–Si46": 114}}, {"state": "the arriving gas", "is": "a molecule of HCl", "lengths_Å": {"Cl106–H107": 1.28}, "stiff_vibrations_per_cm": [2979], "bonded_neighbours_Å": {"Cl106": "H107 1.28", "H107": "Cl106 1.28"}, "bader_charges_e": {"Cl106": -0.3, "H107": 0.3}, "homo_lumo_gap_eV": {"r²SCAN+rVV10": 7.79, "HSE06-D3(BJ)": 8.3}}, {"state": "the surface after the step", "is": "a minimum", "energy_eV": -2.39, "lengths_Å": {"Si62–Cl106": 2.1, "N68–H107": 1.02, "Cl106–H107": 3.25, "Si62–N68": 1.74}, "stiff_vibrations_per_cm": [1582, 3277, 3305, 3447, 3566], "bonded_neighbours_Å": {"Si62": "N94 1.71, N56 1.71, N68 1.74, Cl106 2.10", "N68": "H107 1.02, Si62 1.74, Si46 1.75", "Cl106": "Si62 2.10", "H107": "N68 1.02"}, "bader_charges_e": {"Si62": 3.06, "N68": -1.95, "Cl106": -0.79, "H107": 0.43, "sum over the atoms from the gas": -0.36}, "gap_eV": {"r²SCAN+rVV10": 4.04, "HSE06-D3(BJ)": 4.68}, "band_edges_from_the_vacuum_eV": {"r²SCAN+rVV10": {"highest_filled": -4.99, "lowest_empty": -0.95}, "HSE06-D3(BJ)": {"highest_filled": -5.64, "lowest_empty": -0.97}}, "dipole_e_Å": 0.23, "other_bonds_since_the_reactants": "Si46–N48 and N55–H87 formed, and Si46–N55, N48–Si62 and N68–H87 parted"}]}, "structures": {"about": "Positions in Å of the reacting groups and the atoms that hold them, with the vacuum along +z. The minima and saddles are r²SCAN+rVV10's. The slab is periodic in its plane, so two bonded atoms may be printed a cell apart.", "the surface before the step": "Si46 7.83 -0.52 11.51; N48 7.79 2.46 11.46; N56 4.74 1.27 12.24; Si62 6.45 1.77 12.54; N68 7.38 0.39 12.90; H87 7.26 -0.18 13.72; N94 6.19 2.86 13.84", "the surface after the step": "Si46 7.73 0.43 11.26; N48 8.13 2.15 11.18; N56 4.56 1.12 12.38; Si62 5.86 1.17 13.49; N68 7.25 0.28 12.94; H87 8.00 -1.53 13.34; N94 6.19 2.78 13.97; Cl106 5.26 0.21 15.25; H107 8.03 0.44 13.58"}, "notes_on_the_results": {"doubts": ["By the surface after the step, Si46–N55, N48–Si62 and N68–H87 parted too. The equation doesn't show that, and the energies include it."]}, "run_times": ["search for the lowest product with the learned potential PET-MAD and D3(BJ), 2 runs (107 atoms): 403 to 1,017 s each on 16 vCPUs (AMD EPYC).", "search for the step's paths with the learned potential PET-MAD and D3(BJ), 2 runs (107 atoms): 9,125 to 14,652 s each on 16 vCPUs (AMD EPYC).", "starts for a second search with the learned potential PET-MAD and D3(BJ), 2 runs (107 atoms): 263 to 276 s each on 8 vCPUs (AMD EPYC).", "searches for saddles and their ends with a learned potential, and not DFT, 2 runs (107 atoms): 131 to 212 s each on one shared H100.", "r²SCAN+rVV10 relaxation in VASP, with the learned potential PET-MAD choosing the steps, 2 runs (105 to 107 atoms): 192 to 332 s each on 32 vCPUs (AMD EPYC, Intel Xeon).", "r²SCAN+rVV10 single point in VASP, after a rough start in RPBE, 2 runs (105 to 107 atoms): 194 to 204 s each on 32 vCPUs (AMD EPYC).", "r²SCAN+rVV10 relaxation of a molecule in VASP, with the learned potential PET-MAD choosing the steps (2 atoms): 57 s on 8 vCPUs (AMD EPYC).", "r²SCAN+rVV10 single point of a molecule in VASP, after a rough start in RPBE (2 atoms): 91 s on 8 vCPUs (AMD EPYC).", "rev-vdW-DF2 single point of a molecule in VASP, after a rough start in RPBE (2 atoms): 48 s on 8 vCPUs (AMD EPYC).", "RPBE single point of a molecule in VASP, after a rough start in RPBE (2 atoms): 26 s on 8 vCPUs (AMD EPYC).", "HSE06-D3(BJ) single point of a molecule in VASP, after a rough start in RPBE (2 atoms): 37 s on 8 vCPUs (AMD EPYC).", "rev-vdW-DF2 single point in VASP, after a rough start in RPBE, 2 runs (105 to 107 atoms): 144 to 176 s each on 16 vCPUs (AMD EPYC, Intel Xeon).", "RPBE single point in VASP, after a rough start in RPBE, 2 runs (105 to 107 atoms): 104 to 151 s each on 16 vCPUs (AMD EPYC).", "HSE06-D3(BJ) single point in VASP, after a rough start in RPBE, 2 runs (105 to 107 atoms): 155 to 167 s each on 32 vCPUs (AMD EPYC, Intel Xeon).", "r²SCAN+rVV10 force constants by finite differences in VASP, 2 runs (105 to 107 atoms): 2,915 to 2,993 s each on 32 vCPUs (AMD EPYC, Intel Xeon).", "r²SCAN+rVV10 force constants by finite differences in VASP (2 atoms): 359 s on 8 vCPUs (AMD EPYC)."]}